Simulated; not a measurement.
{"step": "Si–H + HF → Si–F + H₂", "site": "a dangling bond on Si, backed by three Si", "place": "0.9 Å into the Si from interface 1, the upper (001) face of Si under Al₂O₃", "stack": "Al₂O₃ on Si(001)", "series": ["a molecule that takes the H off one passivated site (at H108, a dangling bond on Si, backed by three Si) in a stack of Al₂O₃ on Si(001), by the molecule", "the step X–H + HF → X–F + H₂ (X is the site's own atom), at the dangling bonds in a stack of Al₂O₃ on Si(001)"], "model": "The clean cell has 255 atoms and is 10.9 × 10.9 Å in the plane. It repeats 17 Å of Si and 15 Å of amorphous Al₂O₃, with no vacuum. The cell is a periodic stack of 17 Å of Si(001), at its own r²SCAN lattice in the plane, and 15 Å of amorphous Al₂O₃, of about 3.2 g/cm³. The channel's two faces have 24 Si–O and 4 Si–H bonds, and 2 Si–Si between their own atoms. The film has just enough oxygen to close every shell. The learned potentials NEP89 and PET-MAD melted the film and cooled it over about 110 ps, with restraints that kept the faces' chosen bonds, the layers and a small dipole, and kept it from crystallising. It was chosen from several such quenches for a clean gap and a weak field in the channel, in r²SCAN. r²SCAN made and undid 12 defects in it, to let it settle, and relaxed its atoms and its period. A real interface has many local structures, and this is only one model. The disorder of so small a cell leaves a built-in field of about 0.7 V/nm in the film, in HSE06, which shifts its levels with depth.", "method": "Plane-wave PAW DFT in our DFT code, with waves that fade out about a cutoff of 510 eV and end at 561, the one k-point (¼, ¼, ¼) and 0.01 eV of Gaussian smearing. A model of springs sketched routes for this step, with its possible partners and the sides from which they meet. PET-MAD and another learned potential followed those, and proposed 2 routes. The meta-GGA r²SCAN took a single point at each one's top, and relaxed the ends of each, with all atoms free in a fixed lattice. It ran a climbing-image nudged elastic band of five inner images on 1 of them. The screened hybrid HSE06 then relaxed that route's ends and band again. The values in the double range-separated hybrid HISS are single points on HSE06's structures. The values in r²SCAN+rVV10 and the GGA RPBE are single points on r²SCAN's structures. The periodic images of each stage's fitted dipole are removed by this study's own model of layered dielectrics. Every functional's start, top and end were solved with a search for lower electronic states. This is one step at one site of one model, and another mechanism can be lower. The energies have no vibrations, tunnelling or temperature.", "known_errors": "Against 10 measured activation energies of H₂'s reaction with dangling bonds and of the H's loss, with zero-point terms, HSE06 was 0.35 eV off on average (16% of their size). That missed our marks, but beat predicting no change between like cases. The others' mean misses were: HISS 0.36 eV (17%), r²SCAN 0.39 eV (18%). At the Si and Ge of a channel, its barriers counted from H₂ in the gas were on average 0.33 eV too low (21%), and its energies to free an H atom 0.48 eV too high (18%). Some of the measured barriers count from H₂ dissolved in the oxide, which could move that first error by 0.1 eV (6%) either way. Those are all in Si, SiGe, SiC or SiO₂, and no other material's, passivant's or step's energy was checked. In 162 cases drawn at random, a wider search from another seed found a top over 0.1 eV lower in r²SCAN for 11, by up to 1.05 eV (65% of its barrier). In 124 cases, VASP's r²SCAN barrier on the same structures differed by 0.01 eV on average (0.9%). A site alone was relaxed once from the clean stack's structure, with no search for lower forms. ", "notes": ["In HSE06 and r²SCAN the step between the relaxed ends differs from its name, as O216–H258 also breaks."], "conventions": "The reaction energy is the end's less the start's. Each is this route's own local minimum, with the reactants or the products side by side, and their lowest form can lie well under it. Atoms keep their numbers in the clean stack, but for added ones and the site's own H, which follow those, and z runs across the layers. Each near atom is given in one periodic image, so a bond may cross the cell's edge. An IAO charge is an atom's charge in our DFT code's intrinsic atomic orbitals.", "bonds_in_HSE06": {"broken": ["Si97–H256", "O216–H258", "F257–H258"], "formed": ["Si97–F257", "Al127–F257", "H256–H258"]}, "barrier_eV": {"HSE06": 1.88, "HISS": 2.0, "r²SCAN": 1.8, "r²SCAN+rVV10": 1.79, "RPBE": 1.63}, "reverse_barrier_eV": {"HSE06": 1.87, "HISS": 2.05, "r²SCAN": 1.84, "r²SCAN+rVV10": 1.82, "RPBE": 1.59}, "reaction_energy_eV": {"HSE06": 0.01, "HISS": -0.05, "r²SCAN": -0.04, "r²SCAN+rVV10": -0.03, "RPBE": 0.04}, "eV over the neutral passivated site alone and HF in the gas": {"start": {"HSE06": -0.12, "HISS": -0.16, "r²SCAN": -0.34, "r²SCAN+rVV10": -0.51, "RPBE": 0.29}, "top": {"HSE06": 1.75, "HISS": 1.84, "r²SCAN": 1.46, "r²SCAN+rVV10": 1.28, "RPBE": 1.92}, "end": {"HSE06": -0.11, "HISS": -0.21, "r²SCAN": -0.38, "r²SCAN+rVV10": -0.54, "RPBE": 0.33}}, "eV over the neutral passivated site alone and H₂ in the gas": {"start": {"HSE06": 0.56, "HISS": 0.58, "r²SCAN": 0.57, "r²SCAN+rVV10": 0.45, "RPBE": 0.85}, "top": {"HSE06": 2.44, "HISS": 2.58, "r²SCAN": 2.36, "r²SCAN+rVV10": 2.25, "RPBE": 2.48}, "end": {"HSE06": 0.57, "HISS": 0.53, "r²SCAN": 0.53, "r²SCAN+rVV10": 0.42, "RPBE": 0.89}}, "reaction_energy_between_the_separated_parts_eV": {"HSE06": -0.68, "HISS": -0.74, "r²SCAN": -0.91, "r²SCAN+rVV10": -0.97, "RPBE": -0.56}, "agreement_of_the_functionals": {"spread_of_the_barrier": "0.37 eV, or 20% of HSE06's barrier", "all_give_the_reaction_energy_one_sign": false}, "paths": {"HSE06": {"distance_along_it_angstrom": [0.0, 0.16, 2.0, 3.06, 4.85, 6.59, 7.84], "uncorrected_energy_eV": [0.0, 0.0, 0.72, 1.87, 0.99, 0.33, 0.01], "lengths_angstrom": {"Si97–H256": [1.49, 1.49, 1.49, 1.67, 2.25, 2.62, 2.64], "Si97–F257": [2.92, 2.9, 2.54, 1.95, 1.63, 1.64, 1.67], "Al127–F257": [3.56, 3.55, 3.74, 3.74, 3.27, 2.33, 2.01], "O216–H258": [1.3, 1.3, 2.05, 2.4, 3.25, 4.11, 4.99], "H256–H258": [2.0, 1.99, 1.68, 0.93, 0.75, 0.74, 0.75], "F257–H258": [1.05, 1.05, 0.94, 1.27, 2.05, 2.19, 2.92]}}, "r²SCAN": {"distance_along_it_angstrom": [0.0, 1.57, 2.97, 4.29, 5.43, 6.91, 7.93], "uncorrected_energy_eV": [0.0, 0.44, 1.79, 1.08, 0.76, 0.13, -0.04], "lengths_angstrom": {"Si97–H256": [1.49, 1.49, 1.67, 2.1, 2.43, 2.69, 2.64], "Si97–F257": [2.95, 2.6, 1.97, 1.65, 1.63, 1.66, 1.67], "Al127–F257": [3.57, 3.55, 3.77, 3.51, 3.05, 2.21, 2.01], "O216–H258": [1.28, 1.62, 2.41, 2.92, 3.57, 4.24, 5.0], "H256–H258": [2.0, 1.84, 0.93, 0.75, 0.74, 0.74, 0.75], "F257–H258": [1.08, 0.98, 1.28, 1.97, 2.1, 2.25, 2.93]}}}, "hydrogen's_vibrations_in_r²SCAN": {"moving_atoms_with_all_others_held": ["H256", "H258"], "harmonic_modes_per_cm": {"start": [741, 819, 1135, 1361, 1467, 2151], "top": ["740i", 509, 981, 1128, 1648, 2212], "end": [330, 408, 526, 678, 792, 4209]}, "zero_point_energy_to_add_eV": {"barrier": {"H": -0.074, "D": -0.053}, "reverse_barrier": {"H": -0.029, "D": -0.02}, "reaction_energy": {"H": -0.045, "D": -0.032}}}, "rates": {"about": "Estimates as (kT/h) exp(−barrier/kT), with any zero-point term above, and with no entropy or tunnelling. They are for atoms that already lie as at that end, so the supply of a reactant isn't in them. A barrier under 0.15 eV has none, nor has a path with no top between its ends, or an end that is held or that lies over a dip. The isotope ratio is from the harmonic partition functions of the modes above. An error of 0.1 eV is a factor of 18 at 125 °C, and of 6 at 400 °C.", "forward at 125 °C": {"log10_per_second": {"HSE06": -9.9, "HISS": -11.5, "r²SCAN": -8.9, "r²SCAN+rVV10": -8.8, "RPBE": -6.8}, "spread_in_decades": 4.7, "rate_over_that_with_D_for_every_moving_H": 1.9}, "forward at 400 °C": {"log10_per_second": {"HSE06": -0.4, "HISS": -1.3, "r²SCAN": 0.2, "r²SCAN+rVV10": 0.3, "RPBE": 1.5}, "spread_in_decades": 2.8, "rate_over_that_with_D_for_every_moving_H": 1.6}, "reverse at 125 °C": {"log10_per_second": {"HSE06": -10.4, "HISS": -12.7, "r²SCAN": -10.0, "r²SCAN+rVV10": -9.8, "RPBE": -6.8}, "spread_in_decades": 5.9, "rate_over_that_with_D_for_every_moving_H": 2.0}, "reverse at 400 °C": {"log10_per_second": {"HSE06": -0.6, "HISS": -2.0, "r²SCAN": -0.4, "r²SCAN+rVV10": -0.3, "RPBE": 1.5}, "spread_in_decades": 3.5, "rate_over_that_with_D_for_every_moving_H": 1.9}}, "electrons_in_HSE06": {"gap of Si, eV": 1.13, "start": {"iao_charges": {"H256": -0.09, "F257": -0.56, "H258": 0.4, "Si97": 0.11}}, "top": {"iao_charges": {"H256": -0.1, "F257": -0.55, "H258": 0.31, "Si97": 0.41}}, "end": {"iao_charges": {"H256": -0.03, "F257": -0.46, "H258": 0.08, "Si97": 0.5}}}, "ends_in_HSE06": {"start": [{"atom": "H256", "bonds_angstrom": {"Si97": 1.494}}, {"atom": "F257", "bonds_angstrom": {"H258": 1.053}}, {"atom": "H258", "bonds_angstrom": {"F257": 1.053, "O216": 1.298}, "bond_angles_degrees": [169.7]}, {"atom": "Si97", "bonds_angstrom": {"H256": 1.494, "Si94": 2.31, "Si91": 2.314, "Si98": 2.364}, "bond_angles_degrees": [96.9, 102.9, 107.6, 108.9, 115.0, 122.4]}], "end": [{"atom": "H256", "bonds_angstrom": {"H258": 0.752}}, {"atom": "F257", "bonds_angstrom": {"Si97": 1.667, "Al127": 2.007}, "bond_angles_degrees": [123.7]}, {"atom": "H258", "bonds_angstrom": {"H256": 0.752}}, {"atom": "Si97", "bonds_angstrom": {"F257": 1.667, "Si91": 2.309, "Si94": 2.312, "Si98": 2.391}, "bond_angles_degrees": [96.7, 106.6, 107.7, 108.7, 109.1, 124.5]}]}, "near_atoms_in_HSE06_angstrom": {"start": {"H258": [1.03, -1.42, 0.44], "H256": [0.61, 0.48, -0.07], "F257": [0.4, -1.96, -0.21], "Si97": [0.9, 0.61, -1.53], "O216": [1.73, -0.9, 1.41], "O245": [-1.76, 0.53, 1.75], "Al127": [1.95, 0.83, 1.38], "O205": [0.69, 2.01, 1.82], "Si94": [-1.01, 1.61, -2.35], "O115": [-2.2, -2.21, 0.6], "Al169": [-0.71, 1.54, 2.76], "O139": [-0.4, -1.35, 2.97], "O109": [2.53, 2.33, 0.34], "Si91": [1.84, -1.27, -2.51], "Al214": [1.17, -2.21, 2.56], "Si98": [2.56, 2.28, -1.33], "Si102": [-2.56, 2.67, -0.82], "Si104": [-2.58, -2.85, -0.82], "O113": [-2.25, 3.28, 0.61], "Al153": [1.41, 3.58, 1.37], "Si100": [3.08, -2.82, -1.28], "O213": [0.14, -3.77, 2.3], "O105": [2.08, -4.03, -0.77], "O111": [3.91, -2.21, -0.05], "Si96": [-0.91, -3.96, -2.15], "O248": [2.57, -3.45, 2.13], "Si81": [0.33, 2.89, -3.82], "Si82": [3.25, 0.06, -3.81], "O110": [0.79, 5.01, 0.35], "Si89": [1.81, 4.16, -2.53], "Si99": [0.91, -5.13, -1.11], "O239": [0.62, 4.6, 2.72]}, "top, those over 0.1 Å from the start": {"H258": [0.0, 0.0, 0.0], "H256": [0.42, 0.83, 0.02], "F257": [-0.41, -0.92, -0.78], "Si97": [0.73, 0.45, -1.58], "Al127": [2.01, 0.84, 1.48], "O115": [-2.16, -2.3, 0.65], "Al214": [1.2, -2.14, 2.48], "Si98": [2.46, 2.17, -1.32], "O105": [1.93, -3.92, -0.73]}, "end, those over 0.1 Å from the start": {"H258": [-0.35, 3.07, 0.02], "H256": [0.2, 2.88, -0.45], "F257": [0.59, 0.3, 0.01], "Si97": [0.83, 0.6, -1.61], "O216": [2.08, -1.02, 1.53], "Al127": [1.95, 0.72, 1.43], "O205": [0.78, 1.96, 1.98], "O115": [-1.99, -2.18, 0.52], "O139": [-0.31, -1.29, 2.92], "O109": [2.47, 2.24, 0.31], "O105": [1.93, -3.84, -0.79], "O111": [3.99, -2.22, -0.1], "O110": [0.9, 5.08, 0.37]}}, "run_times": ["r²SCAN relaxation in our DFT code (255 atoms): 63 s on 16 vCPUs (AMD EPYC).", "r²SCAN single point with a search for lower states in our DFT code, 5 runs (255 to 257 atoms): 106 to 427 s each on 16 vCPUs (AMD EPYC, Intel Xeon).", "sketches of the reaction's routes from a model of springs: 5 s on 2 vCPUs (Intel Xeon).", "searches for saddles and their ends with a learned potential, and not DFT (257 atoms): 37 s on one shared H100.", "r²SCAN single point in our DFT code, 2 runs (257 atoms): 39 to 71 s each on 16 vCPUs (AMD EPYC, Intel Xeon).", "r²SCAN relaxation of a reaction's end in our DFT code, 5 runs (255 to 257 atoms): 71 to 252 s each on 16 vCPUs (AMD EPYC, AMD EPYC 9755, Intel Xeon, Intel Xeon 6975P-C).", "search of the reaction's routes with the learned potential PET-MAD (257 atoms): 569 s on 16 vCPUs (AMD EPYC).", "r²SCAN elastic band in our DFT code (257 atoms): 1,704 s on 16 vCPUs (Intel Xeon).", "HSE06 relaxation in our DFT code (255 atoms): 289 s on 16 vCPUs (AMD EPYC).", "HSE06 single point with a search for lower states in our DFT code (255 atoms): 433 s on 32 vCPUs (AMD EPYC).", "HSE06 relaxation of a reaction's end in our DFT code, 3 runs (255 to 257 atoms): 15 to 17 s each on one H100.", "HSE06 elastic band in our DFT code (257 atoms): 119 s on one H100.", "HSE06 single point with a search for lower states in our DFT code, 4 runs (255 to 257 atoms): 33 s each on one H100.", "HISS single point with a search for lower states in our DFT code, 4 runs (255 to 257 atoms): 49 to 53 s each on one H100.", "HISS single point with a search for lower states in our DFT code (255 atoms): 512 s on 32 vCPUs (AMD EPYC).", "RPBE single point with a search for lower states in our DFT code, 5 runs (255 to 257 atoms): 94 to 306 s each on 16 vCPUs (AMD EPYC, Intel Xeon).", "r²SCAN+rVV10 single point with a search for lower states in our DFT code, 5 runs (255 to 257 atoms): 156 to 223 s each on 16 vCPUs (AMD EPYC, Intel Xeon).", "r²SCAN displacements of hydrogen in our DFT code, 3 runs (257 atoms): 293 to 527 s each on 16 vCPUs (AMD EPYC, Intel Xeon)."]}